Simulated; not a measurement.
{"step": "MoO2I2* + Al* → MoO2I* + AlI*", "covered_by": "Al*, 16 in the cell, or 14.3 a nm²", "face": "Mo(110)", "about": "Part of a network of reactions for the thermal atomic layer deposition of Mo on itself. The slab was cut from the crystal at rev-vdW-DF2's lattice (a = 3.149 Å), and is 6.7 Å thick, with its lowest 50% of atoms held. In rev-vdW-DF2's tests of this slab with Cl, CO and an adatom, a finer k-mesh than the energies' moved an energy of adsorption by up to 0.03 eV (1.5%), a wider cell (where the site was the same) by 0.02 eV (0.8%), and more held layers by 0.02 eV (0.9%), where the percentages are of those energies' mean size. ", "method": "Plane-wave PAW DFT in our DFT code. rev-vdW-DF2 made the structures and vibrations, from starts that learned potentials proposed, and r²SCAN+rVV10, optB88-vdW and RPBE are single points on those structures. optB88-vdW is close kin to rev-vdW-DF2, so their agreement shows little. RPBE has no dispersion, so it binds large fragments too weakly, to the slab and to each other. A star marks what is adsorbed. Energies are electronic, with no zero-point energy unless they say so. PET-MAD ran with D3 dispersion. The slab is Mo64, with its lowest 32 atoms held, in a cell of 1.12 nm² by 27.5 Å, with a dipole correction. Its k-mesh is 2×2 shifted for structures and 3×3 for energies, which are extrapolated from a Gaussian smearing of 0.2 eV. Each energy had a search for lower electronic states. rev-vdW-DF2's also tested for a magnet, and the other methods have spin only where it found one. In a bond or a structure the slab's atoms are marked (s) and the layer's (l), and z is from the slab's highest atom under the layer alone. Atoms count as bonded within 1.22 times the sum of their covalent radii plus 0.1 Å, and hollows of different stacking aren't told apart. Wavenumbers are with the slab held still, so by the reduced mass the stretch of a bond to one of its atoms is too low, by up to about half where that atom is much the lighter. The layer is held still too, so the stretch of a heavy atom's bond to one of its light atoms can be several times too low. The layer serves as the surface. Its atoms stay near their places in the lowest arrangement found in which all touch the slab, and none of the slab's moves by over about 1.8 Å. Each energy is taken against that layer alone. Whatever the equation names is added to the whole layer. Whether such a layer would form, or last at a process's temperature, isn't tested here. Each reactant and product is at its lowest found, in a cell of its own with the whole layer.", "the_layer_alone_in_rev-vdW-DF2": {"copies_by_their_bonds": {"Al to 3 Mo": 16}, "contacts_of_bonding_length_between_copies": {"Al–Al": 48}}, "search": "The learned potential PET-MAD began 18 scans and 40 guesses with the bonds half made, and refined the lowest. DFT tried 3 of its lowest paths, and a lower one may exist. Moves between sites are taken to be faster than the step.", "known_errors": ["Against 15 barriers of small molecules on Ru, Rh, Ir and NiAl, derived from measurements (three are those of functionals that match molecular beams, one of them RPBE), the mean absolute error was 0.41 eV (46% of the mean size) in rev-vdW-DF2, 0.50 (55%) in r²SCAN+rVV10, 0.35 (39%) in optB88-vdW and 0.16 (18%) in RPBE. On average rev-vdW-DF2 put the 7 from the gas 0.56 eV (77%) too low, the 5 splittings on the surface 0.29 eV (31%) too low and the 3 recombinations 0.28 eV (22%) too high. In rev-vdW-DF2, 29 differences between them of over 0.2 eV (0.87 on average) were 58% off, and 86% had the right sign. So rev-vdW-DF2 missed our pass mark (0.2 eV and 25%, with differences under 50% off and 85% right in sign). RPBE met it. Trends between faces are barely tested. No measured case had a halogen, a precursor or a large ligand, or was on Mo or a silicide.", "In all 26 whole reactions that were checked against tabulated enthalpies (of metal halides, carbonyls and RuO₄), all four methods put the way from the gaseous precursor to the film too far uphill, by a mean 1.6 to 1.9 eV a molecule (47% to 57% of the mean size). Their spread doesn't show this error, and how it's shared among the steps is unknown.", "That check is of clean faces. Among spectators only two values were checked, water's binding among O on Ru and CO's barrier to burning among O on Rh (with 0.44 of a layer, against the measured 0.5), and the mean absolute error was 0.18 eV (20% of the mean size) in rev-vdW-DF2, 0.33 (37%) in r²SCAN+rVV10, 0.18 (21%) in optB88-vdW and 0.27 (30%) in RPBE. These are too few for a pass.", "A lower arrangement may exist. A fragment that is no step's reactant has seldom had such a start.", "Of 161 random states and tops on covered faces, a search twice as long from another seed found one lower by over 0.1 eV for 29 (18%), by 1.12 eV at most, and only a higher one for 25. It found one for 1 of the 2 that had none.", "In 14 random cases with no spin in the narrower cells, VASP's r²SCAN+rVV10 gave the saddles' heights over their two ends within 0.008 eV of this program's on average (1.0% of their mean size), and 0.04 eV at worst."], "outcome": "On the lowest proposed path DFT couldn't converge this step's saddle, so the barrier is only an estimate, which may be too high or too low. The top is no stationary point: DFT relaxed it with its reacting coordinates held where PET-MAD's path was highest, and with springs on any other bond within the adsorbate that was about to part. ", "top_above_the_reactants_eV": {"clean": {"rev-vdW-DF2": 0.72, "r²SCAN+rVV10": 0.82, "optB88-vdW": 0.71, "RPBE": 0.7}}, "in_rev-vdW-DF2": {"apart": {"MoO2I2*": "Mo to 3 Al; I to 2 Al; I to 1 Al; O to 3 Al; O to 2 Al", "Al*": "Al to 4 Al"}, "at_the_top": {"bonds_to_the_slab_Å": {"Mo1–Al(l)": [2.53, 2.56, 2.69], "I2–Al(l)": [3.21], "O4–Al(l)": [1.84, 1.88], "O5–Al(l)": [1.81, 1.86], "Al6–Al(l)": [2.54, 2.65, 2.71, 2.85]}, "own_bonds_Å": {"Mo1–I2": 2.72, "Mo1–O4": 2.05, "Mo1–O5": 2.12, "I3–Al6": 2.66}, "bader_charge_e": "not given, as its basins were doubtful", "work_function_eV": {"the_layer_alone": 4.59, "with_it": 4.84}, "moment_of_the_cell_μB": 1.18, "wavenumbers_cm-1": "36i 24 27 34 66 73 106 159 165 190 224 281 297 336 415 420 486 568"}}, "notes": ["The equation's Al* is a further atom on the whole layer, which is often bound more weakly than the layer's own, and its coverage isn't the layer's. Handing the same piece to the layer's own atoms is another step, the plain splitting."], "doubts": ["Some of these results are doubtful; see the notes after them."], "notes_on_the_results": {"doubts": ["On PET-MAD 35 of 112 starts of MoO2I2* broke up, so it may split as it lands. Its state is only the lowest that stayed whole.", "On PET-MAD 109 of 112 starts of MoO2I2* on the clean face broke up, so it may split as it lands. Its state is only the lowest that stayed whole."]}, "run_times": ["a search for a fragment's layers with the learned potential PET-MAD (82 atoms): 610 s on 16 vCPUs (AMD EPYC).", "anneals by molecular dynamics, and relaxations with a learned potential, and not DFT (80 atoms): 119 s on one shared H100.", "relaxations with a learned potential, and not DFT (80 atoms): 1 s on one shared H100.", "rev-vdW-DF2 relaxation of a slab in our DFT code, 3 runs (80 atoms): 33 to 80 s each on 16 vCPUs (AMD EPYC).", "rev-vdW-DF2 single point on a slab in our DFT code, with a search for lower electronic states, 4 runs (80 to 86 atoms): 63 to 1,153 s each on 16 vCPUs (AMD EPYC, Intel Xeon).", "a search for a fragment's poses with the learned potential PET-MAD (85 atoms): 959 s on 16 vCPUs (Intel Xeon).", "a search for a step's saddles with the learned potential PET-MAD (86 atoms): 830 s on 16 vCPUs (AMD EPYC).", "rev-vdW-DF2 search for a saddle and its ends in our DFT code, with the learned potential PET-MAD choosing the steps (86 atoms): 8,107 s on 16 vCPUs (AMD EPYC).", "r²SCAN+rVV10 single point on a slab in our DFT code, with a search for lower electronic states, 2 runs (80 to 86 atoms): 371 to 699 s each on 16 vCPUs (Intel Xeon).", "optB88-vdW single point on a slab in our DFT code, with a search for lower electronic states, 2 runs (80 to 86 atoms): 86 to 581 s each on 16 vCPUs (AMD EPYC, Intel Xeon).", "RPBE single point on a slab in our DFT code, with a search for lower electronic states, 2 runs (80 to 86 atoms): 42 to 624 s each on 16 vCPUs (AMD EPYC, Intel Xeon).", "rev-vdW-DF2 force constants of an adsorbate by finite differences in our DFT code (86 atoms): 1,288 s on 16 vCPUs (AMD EPYC)."]}